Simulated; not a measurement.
{"formula": "C24H18Cu2I2N4O3", "space_group": "C2", "property": "point defect", "of": {"defect": "H vacancy", "site": ["H", "4c", 0.1327, 0.8896, 0.6755]}, "method": {"name": "r²SCAN+rVV10 supercell at one k-point, searched from several starting structures in PBEsol, corrected for its size, and set against HSE06's band edges", "program": "VASP 6.6.1, with our DFT code for the band edges and the permittivity, and pydefect 0.10.1 for the correction"}, "notes": ["The remaining notes are on the crystal's structure and ground state.", "r²SCAN binds monovalent Cu in halides too weakly against divalent Cu and the metal, by 0.3 to 0.5 eV for each Cu atom in our tests against measurement. So it makes the real CuCl, CuBr and CuI unstable, and halides with less Cu too stable.", "r²SCAN+rVV10 puts Cu's and Ag's filled d levels too high, so such a compound's gap is typically 0.6 to 1.1 eV too narrow, and can close."], "caution": "Some of these results are doubtful; see the notes after them.", "structure": {"cell": {"a": 31.136, "b": 4.059, "c": 8.848, "beta": 98.56}, "sites": [["N", "4c", 0.1059, 0, 0.6187], ["N", "4c", 0.1987, 0.5631, 0.237], ["H", "4c", 0.0077, 0.6583, 0.2894], ["H", "4c", 0.0391, 0.4168, 0.5349], ["H", "4c", 0.0604, 0.1053, 0.0832], ["H", "4c", 0.0897, 0.5744, 0.2151], ["H", "4c", 0.1089, 0.8744, 0.9093], ["H", "4c", 0.1327, 0.8896, 0.6755], ["H", "4c", 0.1492, 0.3613, 0.0828], ["H", "4c", 0.1878, 1.0008, 0.5515], ["H", "4c", 0.2428, 0.7831, 0.4039], ["Cu", "4c", 0.2442, 0.4677, 0.1034], ["C", "4c", 0.0174, 0.4808, 0.7519], ["C", "4c", 0.0237, 0.394, 0.9051], ["C", "4c", 0.044, 0.3507, 0.6544], ["C", "4c", 0.0565, 0.176, 0.9636], ["C", "4c", 0.0774, 0.1353, 0.7117], ["C", "4c", 0.0835, 0.0491, 0.8665], ["C", "4c", 0.0976, 0.9514, 0.465], ["C", "4c", 0.1234, 0.621, 0.2609], ["C", "4c", 0.1338, 0.8024, 0.3951], ["C", "4c", 0.1564, 0.5032, 0.1873], ["C", "4c", 0.1776, 0.8554, 0.4497], ["C", "4c", 0.2086, 0.7339, 0.3674], ["O", "2a", 0, 0.5618, 0], ["O", "4c", 0.0636, 0.0256, 0.3835], ["I", "4c", 0.2013, 0.484, 0.8271]], "relaxed_in": "r²SCAN+rVV10", "starting_structure": "a measured one from the Crystallography Open Database"}, "values": {"host_band_gap_eV": 2.38, "stable_charges": [0, -1], "further_charges_may_be_stable": true, "transition_levels": [{"charges": "0/-1", "above_valence_band_eV": 1.07, "below_conduction_band_eV": 1.31}], "formation_energy_with_fermi_level_at_valence_band_top_eV": {"0": 1.55, "-1": 2.61}, "formation_energy_with_fermi_level_in_mid_gap_eV": 1.42, "growth_for_these_energies": {"chemical_potentials_from_elements_at_0_K_eV": {"H": -0.33}, "in_equilibrium_with": ["the phases into which the crystal would decompose, in its place", "elemental C", "solid NH₃·H₂O", "solid (NH₄)₂CO₃·H₂O from OQMD", "solid H₂O from the Materials Project"]}, "unpaired_electrons": {"0": 1, "-1": 0}, "capture_of_a_carrier": {"charge_before": 0, "captures": "electron", "zero_phonon_line_eV": 1.31, "relaxation_energy_eV": 0.37, "mean_phonon_energy_meV": 107, "huang_rhys_factor": null, "classical_barrier_to_nonradiative_capture_eV": 0.59, "emission_peak_if_radiative_eV": 0.94, "emission_width_at_300_K_eV": 0.48}}, "ground_state": {"method": "r²SCAN+rVV10", "program": "our DFT code", "energy_above_hull_meV_per_atom": 227, "magnetic_order": "none"}, "notes_on_the_results": {"notes": ["Charges from +3 to −1 were calculated, in a supercell of 159 atoms whose images lie 8.8 Å apart. There, at one mean-value k-point, away from Γ, VASP relaxed ten defect structures with PBEsol, and then, with r²SCAN+rVV10, the best at each charge that the defect held. A relaxation stops, often at its first step in the second functional, once it is predicted to gain under 4 meV more in the first or 8 meV in the second, and that gain is counted. One that runs out of steps may have up to 50 meV left. The size correction (after Kumagai and Oba) uses a static permittivity of 3.8 to 5.5 by axis. Of the nine sites that H has, only three were calculated.", "Aligned by the mean electrostatic potential, HSE06's valence-band top lies 0.61 eV below r²SCAN+rVV10's, and its conduction-band bottom 0.32 eV above r²SCAN+rVV10's, whose gap is 1.44 eV with the supercell's settings. These values leave out spin–orbit coupling, which narrows the ground state's gap by 0.04 eV. Unless it is said below, a deep level stays put while those edges move, so its depth changes by that edge's shift.", "At a charge of 0, with one unpaired electron and 63% of the atoms' spin on one N, two C and one O, its nearest N (at first 1.01 Å away) moves about 0.1 Å inwards. At a charge of −1, its nearest N (at first 1.01 Å away) moves about 0.05 Å inwards.", "By these energies the crystal can't form from H₂, I₂, N₂ and O₂ at 1000 K and 1 bar (−0.71 eV for H, −1.06 eV for I, −1.03 eV for N and −1.10 eV for O), so, of the growths that its competing phases allow, the one that needs the least of those gases is taken, whether or not it is the best. These energies put the crystal 227 meV per atom above its competing phases of other formulas, so it is taken as level with them, which narrows the chemical potentials' range or fixes them.", "At a charge of 0 the defect can capture an electron from the conduction-band bottom, which frees 1.31 eV. The atoms then move, by 3.7 amu^½ Å in mass-weighted distance, and give 0.37 eV to phonons, so the emission peaks at 0.94 eV. Of that relaxation, 0.05 eV is the correction for the cell's size, mostly for the ions' polarisation beyond it. The motion and its forces are only those within the cell. By the forces that set off that motion, the phonons' mean energy is 107 meV, and so the Huang–Rhys factor is 3.5. That makes the band 0.47 eV wide at half its height in the cold, and 0.48 eV at 300 K. The two states' parabolas cross 0.59 eV up, which is the classical barrier to capture without light. Any error in HSE06's gap passes into these energies. Stiff modes rule the phonons' mean energy, and far softer ones the atoms' motion, so that Huang–Rhys factor can't be trusted. The electron is taken from its band's edge, though by this method it first traps itself in this crystal, by perhaps 0.19 eV, which would lower the zero-phonon line by as much. In our tests in GaN, this method's emission peaks were 0.15 to 0.9 eV too low.", "It didn't settle on every site, so a lower one may have been missed.", "A second hole may bond the N that has lost its H to a neighbouring anion, and the search began from few such forms, if any. In our runs in r²SCAN, over fifteen H vacancies on O or N relaxed to such a bond, and most of those were positive up to 1 or 2 eV above the valence-band top. So here a stable positive charge may be missing, or its level too low. The charge +1 would be stable if its energy weren't taken to move with the valence-band top from r²SCAN to HSE06. In our runs HSE06 gave about two thirds of such defects a positive charge, so any level near that band may be wrong, and +1 may be stable.", "With the Fermi level at the valence-band top, the formation energy is 2.73 eV at a charge of +1. By these runs that charge is never stable, and in a larger cell the defect may not keep it.", "No growth is in equilibrium with so unstable a crystal. Its own atoms' chemical potentials are on average 0.23 eV higher than those that are used, and one element's may be many times that, which would shift the formation energies, but not the levels.", "The remaining notes are on the crystal's structure and ground state.", "Its volume ends 5% smaller than in the measured structure from which it began. The calculation leaves out thermal and zero-point expansion."], "on_the_method": {"known_error": "This sort of defect wasn't checked systematically, but donors' levels deeper than 0.1 eV were 0.4 eV from measured ones on average, and anion vacancies' 0.6 eV; formation energies were 0.5 eV off for Schottky and Frenkel pairs, nearly all in halides, and a like calculation of neutral oxygen vacancies was 0.8 eV off."}}, "run_times": {"this_property": ["Our DFT code, r²SCAN single point, 2 runs (53 atoms): 20 s (36 k-points) and 31 s (80 k-points) on 16 vCPUs (AMD EPYC).", "Our DFT code, r²SCAN single point with band energies, 2 runs (53 atoms, 36 k-points): 21 s (bands at 10 k-points) and 31 s (bands at 50 k-points) on 16 vCPUs (AMD EPYC).", "Our DFT code, HSE06 single point with band energies (53 atoms, 49 k-points, bands at 1 k-point): 9.3 min on 32 vCPUs (Intel Xeon).", "Our DFT code, r²SCAN single point with band energies (53 atoms, 49 k-points, bands at 4 k-points): 17 s on 16 vCPUs (AMD EPYC).", "Our DFT code, r²SCAN DFPT Γ-point phonons, permittivity and Born charges with their ground state (53 atoms, 48 k-points, further k-points of its own for the field's response): 9.4 min on 16 vCPUs (AMD EPYC).", "pydefect, finite-size charge corrections, 9 runs: 2 to 4 s each on 4 vCPUs, summing to 28 s.", "Its runs, timed or not, include those on the perfect crystal, and any on an element, but not those behind its hull of competing phases."]}}